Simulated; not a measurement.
{"formula": "TiAl3", "space_group": "I4/mmm", "property": "surface energy and work function", "of": {"face": "(1 0 1)", "termination": "half a plane of Al, with Al at 0.24 Å, Al at 0.47 Å, Ti at 0.71 Å, Al at 0.96 Å, Al at 1.20 Å, Al at 1.44 Å and Ti at 1.69 Å beneath it as cut"}, "method": {"name": "r²SCAN on a slab", "program": "dft", "known_error": "In our r²SCAN tests, work functions were 0.2 eV too low on average and up to 0.7 (37 faces of 16 crystals), and five elements' mean surface energies within 21% of measurement; compounds' are untested."}, "notes": ["The surface stress is rough: in our test on one face of a metal, it went from 0.8 to 1.9 N/m with the mesh and the thickness.", "The cut leaves half of one plane on each side, and a face that ends in a whole plane can have very different values.", "The cut breaks 27.6 Al–Al (2.72 to 2.88 Å) and 24.6 Ti–Al (2.72 to 2.92 Å) bonds per nm², for the two new faces together.", "The slab is bare and stoichiometric. A learned potential (PET-OMat) chose its cut and starting positions, from which r²SCAN relaxed it. A reconstruction may have been missed, and no other thickness was tried."], "structure": {"cell": {"a": 3.853, "c": 33.607}, "sites": [["Ti", "4e", 0, 0, 0.0583], ["Ti", "4e", 0, 0, 0.3136], ["Al", "4c", 0, 0.5, 0], ["Al", "4d", 0, 0.5, 0.25], ["Al", "4e", 0, 0, 0.1873], ["Al", "4e", 0, 0, 0.4377], ["Al", "8g", 0, 0.5, 0.1236]], "relaxed_in": "r²SCAN", "starting_structure": "a calculated one from the Materials Cloud three-dimensional crystals database, as copied in the data set Massive Atomic Diversity", "slab": {"atoms": 96, "thickness_A": 11.5, "surface_cell": {"a": 3.85, "b": 33.83, "gamma": 90.0}}}, "values": {"surface_energy_J_per_m2": 1.97, "work_function_eV": 4.42, "tensile_surface_stress_averaged_over_directions_N_per_m": 2.1, "outer_atoms_move_out_from_slab_middle_A": {"Al": 0.07}}, "ground_state": {"method": "r²SCAN", "program": "dft", "energy_above_hull_meV_per_atom": 0, "magnetic_order": "none"}, "notes_on_the_results": {"notes": ["Another cut of this face gives 1.98 J/m², as the mean of its two sides.", "Another cut of this face gives 1.93 J/m², as the mean of its two sides.", "Another cut of this face gives 1.94 J/m², as the mean of its two sides."]}, "run_times": {"this_property": ["The learned potential PET-OMat, first guess at the structure, which DFT may not use (16 atoms): 10 s on 4 vCPUs (AMD EPYC).", "The learned potential PET-OMat, screening and relaxations of candidate slabs, 4 runs: from 31 s (at most 112 atoms, 1 face) to 1.9 min (at most 112 atoms, 12 faces) on 16 vCPUs, summing to 4.7 min.", "r²SCAN relaxation in a fixed cell, 6 runs (cell with vacuum): from 21 s (16 atoms, 100 k-points, 4 steps) to 24 min (96 atoms, 15 k-points, 5 steps) on 16 vCPUs, summing to 80 min.", "r²SCAN single point, 10 runs: from 13 s (16 atoms, 900 k-points) to 13 min (96 atoms, 32 k-points, cell with vacuum) on 16 vCPUs (AMD EPYC), summing to 40 min.", "r²SCAN single point (16 atoms, 225 k-points, cell with vacuum): 34 s on 4 vCPUs (AMD EPYC).", "Together these used 33 vCPU-hours.", "These runs were for 6 cuts of its faces together."]}}